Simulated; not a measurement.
{"formula": "Sc5Ni4Pt", "space_group": "P4/mmm", "property": "optical response and colour of a metal", "method": {"name": "r²SCAN", "program": "dft", "known_error": "In our tests on 21 metals, its reflectance near 633 nm missed the measured one by 4 percentage points in the median, but by 19 to 28 in copper, TiN and AuAl₂, and in an earlier test by 38 in VN."}, "notes": ["The spectrum is that of independent particles, without local fields or spin–orbit coupling. The free electrons' damping isn't calculated, but taken as 0.1 eV. The transitions between bands are smeared by 0.1 eV, and their lifetimes, which would smooth peaks and dips, are left out.", "A reflectance is a flat surface's at normal incidence, and the colour is that of its mirror reflection in daylight. They and ε are means over polarisations. The film is free-standing and has that mean ε, and the sunlight is AM1.5G. The sphere is far smaller than the wavelength, and a value for a range is a mean over photon energy. The dip is the lowest clear local minimum from 390 to 750 nm, and its place is only rough.", "The lowest plasmon is taken as the first energy at which ε₁ rises through zero with an ε₂ under 2, or under 5 if that zero is sharp. The strongest peak of energy loss can lie far higher. Over 8 eV ε₁ often grazes zero, so the plasmon can be many eV wide, and another zero could have counted. Its energy hasn't been tested against measurement."], "values": {"unscreened_plasma_energy_of_free_electrons_eV": 6.24, "least_unscreened_plasma_energy_over_polarisations_eV": 5.8, "polarisation_of_plasmon_and_onset": "across c", "lowest_plasmon_eV": 13.0, "interband_onset_eV": null, "reflectance_percent": {"450 nm": 34, "550 nm": 34, "633 nm": 43, "650 nm": 46}, "permittivity_at_633_nm": {"ε1": -1.9, "ε2": 6.8}, "dip_in_reflectance": {"wavelength_nm": 480, "reflectance_percent": 32}, "interband_ε2": {"0.5 eV": 13, "0.75 eV": 17, "1 eV": 14, "1.25 eV": 8.0, "1.5 eV": 7.1, "2 eV": 6.3, "3 eV": 10, "5 eV": 12}, "plasmonic_quality_−ε1/ε2_at_633_nm": 0.28, "colour_CIELAB": {"L*": 66, "a*": 7, "b*": 1, "C*": 7}, "sunlight_absorbed_by_an_opaque_piece_percent": 39, "daylight_through_a_10_nm_film_percent": 50, "width_of_hyperbolic_range_eV": 0.0, "absorption_of_a_small_sphere_in_water_um2_per_um3": {"400 to 700 nm": 23, "700 to 1350 nm": 8.2}, "mean_interband_ε2_from_800_to_2500_nm": 12}, "structure": {"cell": {"a": 3.175, "c": 15.905}, "sites": [["Sc", "1a", 0, 0, 0], ["Sc", "2g", 0, 0, 0.1965], ["Sc", "2g", 0, 0, 0.3932], ["Ni", "2h", 0.5, 0.5, 0.0978], ["Ni", "2h", 0.5, 0.5, 0.2952], ["Pt", "1d", 0.5, 0.5, 0.5]], "relaxed_in": "r²SCAN", "starting_structure": "a calculated one from the Alexandria database"}, "ground_state": {"method": "r²SCAN", "program": "dft", "energy_above_hull_meV_per_atom": 15, "magnetic_order": "none"}, "notes_on_the_results": {"notes": ["The free electrons' plasma energy is 6.24 eV (6.4 across c and 5.8 along c). The plasmon is given for light polarised across c, where the crystal conducts best. That polarisation's ε₁ first rises through zero at 2.13 eV, but with an ε₂ of 7.0 that is too damped to count as a plasmon. The lowest zero that is sharp, or has little loss, is the plasmon at 13.00 eV.", "Up to 8 eV, the mean ε₂ of the transitions between bands has local peaks of 18 at 0.8 eV and 13 at 3.6 eV. For light polarised across c, the ε₂ of the transitions between bands is already over 1 at 0.3 eV, the lowest energy that is looked at, so no onset is given. A clear window, in which it stays under 1 just above the plasmon, is looked for only where the plasmon lies under 5 eV.", "Between 0.5 and 5 eV, a small sphere of it in water absorbs with its most prominent peak at 1.89 eV, where its cross-section for each volume is 30 μm² per μm³ and ε is −3.0 + 6.5i. By 5 eV that cross-section has risen further, to 45. The sphere's plasmon needs ε₁ near −3.5 and a small ε₂.", "From 4.65 eV to 4.85 eV, ε₁ is negative for one polarisation and positive for another. But to count as hyperbolic it has to be larger in size than ε₂ in both, and no such range is 0.05 eV wide. Within that stretch it comes nearest at 4.79 eV, where ε is −0.67 + 12i across c and 0.73 + 11i along c."]}, "run_times": {"this_property": ["r²SCAN single point with independent-particle optics (10 atoms, 392 k-points, 177 bands, k·p interpolation between the k-points): 2.3 min on 4 vCPUs (AMD EPYC)."]}}